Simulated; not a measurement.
{"formula": "Cs2Pd4U6S17", "space_group": "P4/mnc", "property": "orbital make-up of the electronic states", "method": {"name": "r²SCAN, with Löwdin's projections of the states", "program": "our DFT code", "known_error": "In our tests on 61 crystals, our DFT code and VASP agreed within 0.05 eV on a centre and 1 point on a share nine times in ten, but another choice of orbitals often changes a share by 10 to 60% of itself, and typically moves a centre by 0.1 eV, or by 0.3 for an early metal's d and 0.7 for a metal's p."}, "notes": ["Our DFT code projects the states on free atoms' orbitals, made orthogonal by Löwdin's method, and our own script averages over energy, so counts and shares are approximate.", "A shell's centre is the mean energy of the middle 80% of its filled states, over all its element's atoms, and its marks are the means around their 10% and 90% points. Its count includes its share of the bonds, so a formally empty shell has one too.", "Energies are from the valence-band top, and states are counted down to −12 eV, or −17 for Cs 5p, U 6d and S 3p. A shell may have gaps between its marks, so its centre is a mean and needn't be a level. Weight in a distant band can pull a mark far out, and the centre too.", "In reality the 5f states of U are much changed by spin–orbit coupling and by correlation, which are left out, so their figures are only a rough guide.", "The shares of the highest filled and the lowest empty state are means over any states that are degenerate with them. Those within 0.3 eV can differ, since a flatter band nearby can outweigh that state.", "The rest of the states lies in shells that aren't named, such as most elements' outer s, or in no orbital, as between the atoms. Most metals' empty p shells aren't projected on, so their neighbours' counts and shares take in part of that weight.", "The empty d shell of Cs isn't projected on, so the other atoms' shares take in part of that weight.", "The d shell of U is wide enough to take in part of the neighbours' states, so its weight in the filled states can be too high.", "These states are calculated without spin–orbit coupling, which would split Cs 5p.", "The remaining notes are on the crystal's structure and ground state.", "A partly filled 5f shell has several states in r²SCAN, and a calculation can end in one that is up to 0.1 eV per atom above the lowest, with another gap and another ranking of the magnetic orders.", "The ground state's moments on uranium are the spins alone, without the orbital moments that spin–orbit coupling brings. The real moments on uranium, and their order, may be quite different, or they may vanish.", "r²SCAN puts the filled 5f levels of uranium too high and the empty ones too low, so the real gap may be much wider than r²SCAN's.", "r²SCAN can choose the wrong magnetic order, or give one to a crystal that really has none."], "caution": "The crystal's structure or ground state is in some doubt; see the notes after the results.", "structure": {"cell": {"a": 10.49, "c": 12.917}, "sites": [["Cs", "4e", 0, 0, 0.287], ["Pd", "8h", 0.1426, 0.4311, 0], ["U", "4d", 0, 0.5, 0.25], ["U", "8h", 0.1177, 0.7596, 0], ["S", "2a", 0, 0, 0], ["S", "16i", 0.0772, 0.7015, 0.3708], ["S", "16i", 0.0919, 0.2788, 0.1294]], "relaxed_in": "r²SCAN", "starting_structure": "a calculated one from the Materials Project"}, "values": {"filled_shells": {"Cs 5p": {"electrons_per_atom": 6.0, "centre_eV": -8.32, "lower_mark_eV": -8.4, "upper_mark_eV": -7.8}, "Pd 4d": {"electrons_per_atom": 8.8, "centre_eV": -3.31, "lower_mark_eV": -5.2, "upper_mark_eV": -1.4}, "U 6d": {"electrons_per_atom": 2.4, "centre_eV": null, "lower_mark_eV": null, "upper_mark_eV": -1.9}, "U 5f": {"electrons_per_atom": 2.8, "centre_eV": -0.97, "lower_mark_eV": -3.0, "upper_mark_eV": -0.2}, "S 3p": {"electrons_per_atom": 4.5, "centre_eV": -3.12, "lower_mark_eV": -5.1, "upper_mark_eV": -1.4}}, "shares_within_0.3_eV_of_the_valence_band_top_percent": {"U 5f": 78, "S 3p": 16, "U 6d": 2, "Pd 4d": 2, "the rest": 2}, "shares_within_0.3_eV_of_the_conduction_band_bottom_percent": {"U 5f": 75, "S 3p": 12, "U 6d": 6, "Pd 4d": 5, "the rest": 2}, "shares_of_the_highest_filled_state_percent": {"U 5f": 76, "S 3p": 22, "the rest": 2}, "shares_of_the_lowest_empty_state_percent": {"U 5f": 74, "S 3p": 11, "Pd 4d": 6, "U 6d": 6, "the rest": 2}, "other_spins_edge_below_the_valence_band_top_eV": 0.85, "other_spins_edge_above_the_conduction_band_bottom_eV": 0.39, "top_and_bottom_have_opposite_spins": false}, "ground_state": {"method": "r²SCAN", "program": "our DFT code", "energy_above_hull_meV_per_atom": 0, "magnetic_order": "ferromagnetic"}, "notes_on_the_results": {"notes": ["Part of U 6d lies far down, among the s bands, which pull its lower mark down to −12.9 eV, and can pull its centre too, which comes out at −5.09 eV, so neither is given as a value.", "The highest energy at which Cs 5p holds most of the states is −8.26 eV, and the next band begins 2.30 eV above that.", "The remaining notes are on the crystal's structure and ground state.", "The ground state's band edges weren't searched for again with spin–orbit coupling, so its gap with that may be too wide."]}, "run_times": {"this_property": ["Our DFT code, r²SCAN single point with density of states (58 atoms, 3×3×3 k-mesh, 180-point k-mesh for the density of states, spin-polarised): 22 min on 16 vCPUs (AMD EPYC)."]}}